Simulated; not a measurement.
{"formula": "Y3Pt2AuIn3", "space_group": "P-62m", "property": "electric field gradients and quadrupole couplings", "method": {"name": "r²SCAN", "program": "dft", "known_error": "These runs use's own PAW data, which differ from the ground state's."}, "notes": ["The gradients are for atoms at rest. Vzz is the tensor's principal value of largest size. A coupling is the size of eQVzz/h, for the isotope's tabulated quadrupole moment Q (Stone, IAEA, INDC(NDS)-0833, 2021).", "Spin–orbit coupling is left out, which can move the gradients at and beside Pt, Au and In. In our tests it moved some heavy elements' by next to nothing, and Bi's in Bi₂Se₃ by over half.", "We haven't compared a gradient at Pt with measurement, so the known error doesn't cover it."], "caution": "Some of these results are doubtful; see the notes after them.", "values": {"sites": {"Y": {"Vzz_1e21_V_per_m2": 4.86, "asymmetry": 0.19}, "Pt": {"Vzz_1e21_V_per_m2": 42.8, "asymmetry": 0.0}, "Au": {"Vzz_1e21_V_per_m2": 15.2, "asymmetry": 0.0, "Vzz_axis": "along c", "isotope": "197Au", "quadrupole_coupling_size_MHz": 202, "highest_NQR_line_MHz": 101}, "In": {"Vzz_1e21_V_per_m2": -10.4, "asymmetry": 0.53, "isotope": "115In", "quadrupole_coupling_size_MHz": 195, "highest_NQR_line_MHz": 31.7}}}, "structure": {"cell": {"a": 7.754, "c": 3.8}, "sites": [["Y", "3f", 0.4073, 0, 0], ["Pt", "2d", "1/3", "2/3", 0.5], ["Au", "1a", 0, 0, 0], ["In", "3g", 0.7312, 0, 0.5]], "relaxed_in": "r²SCAN", "starting_structure": "a calculated one from the Open Quantum Materials Database"}, "ground_state": {"method": "r²SCAN", "program": "dft", "energy_above_hull_meV_per_atom": 7, "magnetic_order": "none"}, "notes_on_the_results": {"notes": ["By Löwdin's projections in the DFT code, Au's d orbitals hold 9.57 electrons, and dxy + dx²−y² − (dxz + dyz)/2 − dz² is +0.01, with z along the axis of Vzz. These counts move charge from anions to cations, so they compare only between sites with like neighbours, and to about 0.03 electron. A positive imbalance makes Vzz more positive, but uneven p orbitals, which aren't counted, often outweigh it.", "The gradient at Pt is what is left of large parts that cancel.", "The gradient at Au is less sure than the known error says. Those of linear gold(I) were 11 to 38% too small, and those of square-planar gold(III) up to 1.9 mm/s off, most of all where the measured one is near zero.", "At Y, Pt and In, a coarser mesh of k-points may change the gradient by up to a quarter, or by 0.04 × 10²¹ V/m² where it is small."]}, "run_times": {"this_property": ["r²SCAN single point with electric field gradients (9 atoms, 2,662 k-points): 6.5 min on 4 vCPUs (Intel Xeon).", "r²SCAN single point with electric field gradients on a coarser k-mesh as a check (9 atoms, 1,088 k-points): 29 s on 4 vCPUs (Intel Xeon).", "r²SCAN single point (9 atoms, 637 k-points): 37 s on 4 vCPUs (AMD EPYC).", "Together these used 31 vCPU-minutes."]}}